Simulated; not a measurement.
{"formula": "K2CaH3F", "space_group": "Immm", "property": "refractive index and optical absorption", "method": {"name": "r²SCAN by independent particles, moved to HSE06's gap, without excitons, local fields, phonons or spin–orbit coupling", "program": "dft", "known_error": "In our tests on 54 crystals with direct gaps over 1.2 eV, it missed the refractive index measured below the gap by 3% on average, while Abbe numbers were about a quarter too high, and absorption near the edge was often only half the measured."}, "notes": ["The onsets rest on HSE06's gap, which is too narrow in such halides, and leave out excitons, which lower a real edge and so take back part of that error. In our tests on five, that gap lay from 1.5 eV under the measured edge of absorption to 0.3 above it.", "Coordinates of k are in the reciprocal axes of the conventional cell.", "The remaining notes are on the crystal's structure and ground state.", "The gap in r²SCAN is typically 20 to 30% too narrow, by our tests."], "structure": {"cell": {"a": 4.378, "b": 4.415, "c": 14.007}, "sites": [["K", "4i", 0, 0, 0.3538], ["Ca", "2a", 0, 0, 0], ["H", "2b", 0, 0.5, 0.5], ["H", "4i", 0, 0, 0.1631], ["F", "2d", 0.5, 0, 0.5]], "relaxed_in": "r²SCAN", "starting_structure": "a calculated one from the Alexandria database"}, "values": {"refractive_index_at_long_wavelengths": 1.57, "electronic_permittivity": 2.46, "refractive_index_at_589_nm": 1.6, "refractive_index_at_589_nm_by_polarisation": {"along a": 1.62, "along b": 1.59, "along c": 1.6}, "birefringence_at_long_wavelengths": 0.02, "birefringence_at_589_nm": 0.028, "abbe_number": 23, "onset_of_direct_absorption_at_1_per_μm_eV": 4.51, "onset_above_band_gap_eV": 0.09, "onset_of_direct_absorption_at_10_per_μm_eV": 4.99, "direct_absorption_at_589_nm_per_μm": 0, "efficiency_of_an_ideal_solar_cell_0.5_μm_thick_by_direct_absorption_percent": 0.0}, "ground_state": {"method": "r²SCAN", "program": "dft", "energy_above_hull_meV_per_atom": 26, "magnetic_order": "none"}, "notes_on_the_results": {"notes": ["Every transition is moved up by 0.67 eV, which makes the least direct gap 4.51 eV, as in HSE06. The band gap in HSE06 is 4.43 eV, and without phonons nothing is absorbed between the two.", "The transition across r²SCAN's least direct gap, at the zone-boundary point k = (0.5, 0, 0.5), is allowed: its Kane energy 2|p|²/m is 1.93 eV, as a mean over polarisations (4.1 along a, 0.00 along b and 1.6 along c).", "Some polarisation reaches 1 per μm at 4.51 eV, and at 5.18 eV all of them do, a spread of 0.66 eV. By axis, it is first reached at 4.51 eV along a, 5.18 eV along b and 4.51 eV along c.", "Up to 12 eV, the mean ε₂, smoothed by 0.1 eV, has peaks of 2.4 at 5.9 eV, 2.9 at 6.9 eV and 3.1 at 8.1 eV."]}, "run_times": {"this_property": ["HSE06 single point with band energies (7 atoms, 64 k-points, bands at 6 k-points): 8 s on 16 vCPUs (Intel Xeon).", "r²SCAN single point with independent-particle optics (7 atoms, 147 k-points, 51 bands, k·p interpolation between the k-points): 20 s on 4 vCPUs (Intel Xeon).", "r²SCAN single point with independent-particle optics (7 atoms, 147 k-points, 1 k-point for the optics, 20 empty bands): 8 s on 4 vCPUs (Intel Xeon).", "Together these used 4.0 vCPU-minutes."]}}